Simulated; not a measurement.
{"formula": "MgSc2Se4", "space_group": "Fd-3m", "property": "point defect", "of": {"defect": "Zn on Sc's site"}, "method": {"name": "r²SCAN supercell at one k-point, searched from several starting structures in PBEsol, corrected for its size, and set against HSE06's band edges", "program": "VASP 6.6.1, with our DFT code for the band edges and the permittivity, and pydefect 0.10.1 for the correction", "known_error": "Twenty-four acceptors' levels were 0.26 eV from measured ones on average, and mostly too deep, and localised holes were up to 0.8 eV too deep; formation energies were 0.5 eV off for Schottky and Frenkel pairs, nearly all in halides, and a like calculation of neutral oxygen vacancies was 0.8 eV off."}, "notes": ["Charges from +1 to −1 were calculated, in a supercell of 56 atoms whose images lie 11.2 Å apart. There, at one mean-value k-point, away from Γ, VASP relaxed eight defect structures with PBEsol, and then, with r²SCAN, the best at each charge that the defect held. A relaxation stops, often at its first step in the second functional, once it is predicted to gain under 4 meV more in the first or 8 meV in the second, and that gain is counted. One that runs out of steps may have up to 50 meV left. The size correction (after Kumagai and Oba) uses a static permittivity of 14.6.", "Only the nearest neighbours are listed, so longer bonds may be left out.", "The remaining notes are on the crystal's structure and ground state.", "The gap in r²SCAN is typically 20 to 30% too narrow, by our tests."], "caution": "Some of these results are doubtful; see the notes after them.", "values": {"host_band_gap_eV": 2.03, "stable_charges": [0, -1], "further_charges_may_be_stable": true, "transition_levels": [{"charges": "0/-1", "above_valence_band_eV": 0.39, "below_conduction_band_eV": 1.64, "kind": "hole localised at the defect"}], "formation_energy_with_fermi_level_at_valence_band_top_eV": {"0": 1.64, "-1": 2.03}, "formation_energy_with_fermi_level_in_mid_gap_eV": 1.02, "growth_for_these_energies": {"favours_the_defect": "most", "chemical_potentials_from_elements_at_0_K_eV": {"Zn": -1.67, "Sc": -4.89}, "in_equilibrium_with": ["solid MgSe₂ from the Materials Project", "solid ZnSe from the Materials Project"]}, "unpaired_electrons": {"0": 1, "-1": 0}, "capture_of_a_carrier": {"charge_before": 0, "captures": "electron", "zero_phonon_line_eV": 1.64, "relaxation_energy_eV": 0.48, "mean_phonon_energy_meV": 24, "huang_rhys_factor": 20.0, "classical_barrier_to_nonradiative_capture_eV": 0.71, "emission_peak_if_radiative_eV": 1.16, "emission_width_at_300_K_eV": 0.38}}, "structure": {"origin_choice": 2, "cell": {"a": 11.176}, "sites": [["Mg", "8a", 0.125, 0.125, 0.125], ["Sc", "16d", 0.5, 0.5, 0.5], ["Se", "32e", 0.2575, 0.2575, 0.2575]], "relaxed_in": "r²SCAN", "starting_structure": "a calculated one from the Materials Project"}, "ground_state": {"method": "r²SCAN", "program": "our DFT code", "energy_above_hull_meV_per_atom": 0, "magnetic_order": "none"}, "notes_on_the_results": {"notes": ["Aligned by the mean electrostatic potential, HSE06's valence-band top lies 0.25 eV below r²SCAN's, and its conduction-band bottom 0.24 eV above r²SCAN's, whose gap is 1.54 eV with the supercell's settings. Unless it is said below, a deep level stays put while those edges move, so its depth changes by that edge's shift.", "At the level (0/−1) the hole is localised on a single Se (one with 1 Mg, 2 Sc and 1 Zn neighbours). Its energy is taken from the orbital that it empties, in the distorted cell with that orbital filled, since r²SCAN would spread it out, and moves with the valence-band top from r²SCAN to HSE06. It isn't known whether the defect can turn positive, since no starting structure put a second hole into the first one's distortion.", "At a charge of −1, it has 6 Se at 2.64 to 2.74 Å, where Sc had 6 Se at 2.71 Å. At a charge of 0 the defect has the localised hole. 56% of its orbital is on one Se, with 12% in all on two more Se nearby. The first Se's bond to Mg, of 2.54 Å, lengthens by 0.02 Å, its bond to Zn, of 2.64 Å, lengthens by 0.74 Å, and its 2 bonds to Sc, of 2.69 Å, lengthen by 0.06 Å. The Se moves 0.39 Å relative to those neighbours.", "At a charge of 0 the defect can capture an electron from the conduction-band bottom, which frees 1.64 eV. The atoms then move, by 5.4 amu^½ Å in mass-weighted distance, and give 0.48 eV to phonons, so the emission peaks at 1.16 eV. Of that relaxation, 0.12 eV is the correction for the cell's size, mostly for the ions' polarisation beyond it. The motion and its forces are only those within the cell. By the forces that set off that motion, the phonons' mean energy is 24 meV, and so the Huang–Rhys factor is 20. That makes the band 0.25 eV wide at half its height in the cold, and 0.38 eV at 300 K. The two states' parabolas cross 0.71 eV up, which is the classical barrier to capture without light. Any error in HSE06's gap passes into these energies. Stiff modes rule the phonons' mean energy, so the Huang–Rhys factor is a lower bound. In our tests in GaN, this method's emission peaks were 0.15 to 0.9 eV too low.", "The remaining notes are on the crystal's structure and ground state.", "Learned potentials relaxed some other structures of this formula and put them higher, and DFT didn't calculate them, so one may still be lower."]}, "run_times": {"this_property": ["Our DFT code, r²SCAN single point (14 atoms, 3×3×3 k-mesh): 5 s on 4 vCPUs (AMD EPYC 9R45).", "Our DFT code, HSE06 single point (14 atoms, 3×3×3 k-mesh): 29 s on 16 vCPUs (AMD EPYC).", "Our DFT code, r²SCAN single point with band energies (14 atoms, 4×4×4 k-mesh, bands at 4 k-points): 10 s on 4 vCPUs (AMD EPYC).", "Our DFT code, r²SCAN DFPT Γ-point phonons, permittivity and Born charges with their ground state (14 atoms, 4×4×4 k-mesh, further k-points of its own for the field's response): 1.8 min on 4 vCPUs (AMD EPYC 9R45).", "pydefect, finite-size charge corrections, 14 runs: 2 to 3 s each on 4 vCPUs (AMD EPYC), summing to 37 s.", "Its runs, timed or not, include those on the perfect crystal, and any on an element, but not those behind its hull of competing phases."]}}